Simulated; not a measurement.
{"formula": "KFe(HPO3)2", "space_group": "P6_3mc", "property": "electronic permittivity and Born charges", "method": {"name": "HSE06 perturbation theory, with the ions held, on the structure from r²SCAN+U (U = 2.5 eV on Fe), in its magnetic order and averaged over that order's domains", "program": "dft", "known_error": "In our tests of HSE06 on 15 magnetic insulators, beside four in which it gave no value or didn't finish, the electronic permittivity was typically 6% from the measured one, and no crystal's mean error was much over 10%, except in two compounds of Eu, whose values were 20 and 51% too high, but no tested crystal was molecular or hydrogen-bonded."}, "notes": ["The indices and the reflectance, at normal incidence, hold well below the gap and above the vibrations, and the polarisability is by Clausius and Mossotti's relation. A single permittivity is a mean over directions, and the single index and the reflectance follow from the mean electronic permittivity. The principal indices are listed lowest first, and the birefringence is their spread.", "Tensors have x along a and y in the plane of a and b, and a Born tensor is that of the atom at its site's listed position, with a row for each direction of the field. An element's sites are numbered in the structure's order.", "The structure's stability wasn't tested in HSE06.", "The remaining notes are on the crystal's structure and ground state.", "In our tests on oxides, the gap in r²SCAN with a U missed measured ones by 0.5 eV on average, and was about as often too wide as too narrow.", "r²SCAN+U can choose the wrong magnetic order, or give one to a crystal that really has none."], "values": {"electronic_permittivity": 2.82, "refractive_index": 1.68, "principal_refractive_indices": [1.582, 1.728, 1.728], "birefringence": 0.146, "reflectance_below_the_gap": 0.064, "electronic_polarisability_Å3_per_formula_unit": 13.6, "electronic_permittivity_tensor": [[2.98, 0, 0], [0, 2.98, 0], [0, 0, 2.5]], "born_charges_e": [{"site": "K", "mean": 1.24, "tensor": [[1.16, 0, 0], [0, 1.16, 0], [0, 0, 1.39]]}, {"site": "Fe", "mean": 3.92, "tensor": [[4.42, 0, 0], [0, 4.42, 0], [0, 0, 2.9]]}, {"site": "H1", "mean": -0.19, "tensor": [[-0.21, 0, 0], [0, -0.21, 0], [0, 0, -0.15]]}, {"site": "H2", "mean": -0.22, "tensor": [[-0.27, 0, 0], [0, -0.27, 0], [0, 0, -0.12]]}, {"site": "P1", "mean": 3.11, "tensor": [[3.99, 0, 0], [0, 3.99, 0], [0, 0, 1.35]]}, {"site": "P2", "mean": 3.43, "tensor": [[4.1, 0, 0], [0, 4.1, 0], [0, 0, 2.1]]}, {"site": "O1", "mean": -1.82, "tensor": [[-2.6, 0.79, -0.01], [0.79, -1.69, 0.01], [0.07, -0.04, -1.17]]}, {"site": "O2", "mean": -1.94, "tensor": [[-2.77, 0.91, -0.82], [0.91, -1.72, 0.47], [-0.56, 0.32, -1.32]]}]}, "structure": {"cell": {"a": 5.342, "c": 12.21}, "sites": [["K", "2b", "1/3", "2/3", 0], ["Fe", "2b", "1/3", "2/3", 0.296], ["H", "2a", 0, 0, 0.2399], ["H", "2b", "1/3", "2/3", 0.5515], ["P", "2a", 0, 0, 0.3537], ["P", "2b", "1/3", "2/3", 0.6657], ["O", "6c", 0.1572, 0.8428, 0.3937], ["O", "6c", 0.4921, 0.5079, 0.6987]], "relaxed_in": "r²SCAN+U (U = 2.5 eV on Fe)", "starting_structure": "a calculated one from the Materials Cloud three-dimensional crystals database, as copied in the data set Massive Atomic Diversity"}, "ground_state": {"method": "r²SCAN+U", "program": "dft", "energy_above_hull_meV_per_atom": 34, "magnetic_order": "antiferromagnetic"}, "run_times": {"this_property": ["HSE06 single point (48 atoms, 8 k-points, spin-polarised): 59 s on 16 vCPUs (Intel Xeon).", "HSE06 DFPT permittivity and Born charges with their ground state (48 atoms, 8 k-points, further k-points of its own for the field's response, spin-polarised): 15 min on 32 vCPUs (Intel Xeon).", "Together these used 8.4 vCPU-hours."]}}